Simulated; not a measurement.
{"material": "amorphous SiO₂/largely crystalline HfO₂ with an oxide layer of 75% Y and 25% Sc", "family": "dipole layers between amorphous silica and largely crystalline hafnia", "design": {"dopant": "Y", "codopant": "Sc", "share": 25}, "added_cations_1e14_per_cm2": {"Sc": 1.81, "Y": 5.44}, "method": "Learned potentials made this structure. NEP89 quenched the two films, and PET-MAD relaxed them, and then, with every mass set to 25 u, melted the middle of the stack at 5000 K, held it at 3200 K for 4.5 ps, cooled it to 1400 K in 9 ps and then to 100 K, and relaxed it. r²SCAN at 500 eV (PAW, Γ point, dipole correction) then relaxed it for up to 12 steps, towards 0.12 eV/Å. Atoms tagged 0 stayed where the potentials put them, and those tagged 2 moved as one body. The undoped stacks' and crystalline oxides' values were calculated beforehand in the DFT code, with the same PAW files. A threshold shift is the vacuum step of a blank, which is the same stack with a layer of HfO₂, less this stack's.", "check_against_measurements": "This method missed its check: for six elements, differences between mean shifts were 0.32 V off, where 0.25 was allowed and predicting no change gives 0.44. That supports a large change's direction, and not its size. The other quantities are unchecked. Measured with Sc alone, in other stacks: −0.05 V for a whole film of its oxide, with fixed charge taken out (Adachi et al., ECS Transactions 11(4), 157, 2007). Measured with Y alone, in other stacks: −0.14 V for 0.1 nm of its oxide, and −0.22 V for 0.7 nm (Zheng et al., IEEE Transactions on Electron Devices, 2022).", "limits": "There is no silicon channel, gate metal or fixed charge, and the layer was put at the interface by hand. The potentials have no explicit long-range electrostatics. PET-MAD's energies favour large dipoles more than r²SCAN's do, so it probably exaggerates differences between layers. The slab's free faces can set its gap. The melt's height is fixed by an assumed volume for each oxide, which the added thickness mostly repeats.", "note": "This is one small glass. Its step scatters from glass to glass by 0.6 to 1.2 V, depending on the layer, so only the mean of many is a prediction. A state's shares are as the DFT code divides it among the atoms, and another division would give other shares.", "zero_of_the_shifts": "The blank only adds HfO₂ to HfO₂, which should shift nothing, yet its vacuum step lies 0.26 ± 0.05 V from that of the stack with no layer, for an unknown cause. So the zero of these shifts is unsure by about that much, and those from the blank were mostly more negative than the measured ones.", "threshold_shift_of_all_cells_V": {"mean": -0.371, "standard_error": 0.071, "cells": 128, "mean_from_the_stack_with_no_layer": -0.106}, "r2SCAN": {"vacuum_step_hafnia_less_silica_eV": -1.704, "slab_gap_eV": 3.817, "highest_filled_state_shares": {"Si": 0.01, "O": 0.93, "Hf": 0.0, "Y": 0.02, "Sc": 0.03}, "lowest_empty_state_shares": {"Si": 0.0, "O": 0.39, "Hf": 0.61, "Y": 0.0, "Sc": 0.0}, "threshold_shift_V": 0.098, "largest_force_left_eV_per_angstrom": 0.102, "dopants": {"Sc": {"effective_coordination_number": 3.64, "oxygen_bond_angstrom": 2.005, "share_of_its_oxygens_on_Si": 0.62, "share_of_its_oxygens_on_Hf": 0.12}, "Y": {"effective_coordination_number": 5.19, "oxygen_bond_angstrom": 2.266, "share_of_its_oxygens_on_Si": 0.48, "share_of_its_oxygens_on_Hf": 0.52}}, "Si_O_Si_bridges": 41, "oxygens_on_one_Si": 14, "O_O_bonds": 0}, "structure_from_the_learned_potentials": {"cell_angstrom": [10.5, 10.5, 29.0], "elements": "Si Si O O Si O O Si O Si Si Si O O O O Si Si O O O O Si O O O O O Si O Si O O O O O Si O Si O Si O O O O O O O O O Si O Si Si Si Si O Si O O O O O Si Si O O O O O O Si O Hf O Hf O O O O O O O O O Hf O Hf Hf O O O O O O Hf Hf O Hf Hf O O O O O O Hf Hf O Hf Hf Hf O O Hf O Hf O O Hf O Hf O O Hf Hf O Hf O O O O O O Hf O O O O Hf O Hf O O O Y Sc Y O Y O O Sc Y O O O O O Y O O Y O", "tags": "01100001000110100010110101011010010101101011100000010111000111101101010122212111112121121221121211112112222111212221222222221211222111221122111111111111111111111111", "positions_angstrom": [[4.136, 7.156, 6.476], [8.888, 0.937, 14.312], [7.216, 2.324, 10.834], [8.192, 3.64, 8.794], [0.783, 10.255, 6.128], [3.46, 0.611, 9.16], [5.888, 6.121, 8.695], [4.236, 6.244, 11.737], [10.328, 5.417, 8.073], [1.398, 2.364, 6.622], [1.23, 7.497, 6.047], [8.504, 8.861, 16.189], [10.434, 1.266, 13.841], [1.045, 3.868, 6.198], [2.247, 4.422, 10.047], [9.166, 0.664, 8.993], [3.33, 0.616, 7.553], [4.938, 7.411, 9.092], [5.127, 6.37, 13.06], [4.761, 0.127, 7.014], [6.179, 2.892, 13.285], [9.647, 4.622, 14.073], [5.347, 4.935, 7.673], [4.654, 4.758, 11.15], [4.253, 4.158, 8.582], [9.667, 7.729, 16.391], [7.31, 9.97, 7.229], [1.131, 6.546, 10.153], [9.336, 7.935, 11.251], [4.71, 5.647, 6.357], [8.396, 3.347, 10.385], [0.608, 2.029, 8.003], [0.932, 1.259, 5.493], [1.191, 0.981, 10.362], [3.703, 7.352, 8.035], [3.218, 4.376, 14.35], [5.804, 9.42, 7.298], [3.609, 2.446, 10.791], [8.905, 5.371, 12.804], [8.168, 1.87, 6.848], [10.466, 1.565, 9.431], [9.794, 10.191, 6.724], [7.894, 0.869, 12.989], [5.514, 0.692, 11.985], [2.677, 6.216, 12.079], [0.265, 6.257, 5.604], [1.03, 7.616, 7.677], [5.348, 8.243, 6.229], [2.071, 10.156, 7.146], [5.714, 8.797, 8.801], [7.937, 3.423, 7.221], [9.874, 2.686, 10.418], [8.584, 0.428, 7.472], [2.816, 1.061, 10.547], [3.745, 3.902, 10.093], [1.581, 5.391, 11.185], [6.418, 3.913, 7.044], [10.377, 4.962, 6.511], [2.784, 7.264, 5.619], [4.552, 7.393, 10.646], [10.356, 9.081, 11.766], [8.366, 4.505, 11.516], [0.824, 4.407, 12.163], [0.256, 6.779, 8.842], [4.342, 0.187, 13.014], [7.801, 8.226, 11.684], [2.973, 2.084, 6.923], [9.51, 7.582, 9.602], [0.846, 8.879, 5.277], [9.746, 6.599, 12.168], [8.918, 4.305, 6.266], [6.719, 1.738, 12.254], [3.585, 0.373, 23.659], [10.205, 7.37, 22.195], [6.071, 2.121, 21.895], [8.541, 5.697, 19.491], [6.068, 5.62, 21.902], [1.992, 2.37, 18.481], [5.614, 0.005, 16.299], [7.277, 5.461, 17.513], [4.659, 7.385, 20.145], [5.52, 3.982, 15.973], [0.819, 9.119, 21.903], [9.966, 3.864, 19.944], [0.817, 5.622, 21.909], [0.707, 7.291, 17.982], [10.014, 1.972, 18.027], [2.292, 2.122, 23.287], [6.104, 0.321, 18.197], [8.833, 3.87, 23.664], [8.794, 2.126, 21.7], [5.127, 8.911, 18.222], [10.004, 0.44, 20.088], [3.547, 2.128, 21.703], [4.816, 0.352, 19.968], [10.204, 3.871, 22.192], [3.564, 1.979, 19.618], [1.924, 9.457, 14.41], [0.568, 3.773, 18.052], [8.583, 2.108, 19.508], [6.069, 9.12, 21.9], [7.534, 0.292, 19.724], [7.208, 2.145, 17.903], [3.545, 9.119, 21.707], [3.583, 3.87, 23.662], [8.791, 5.62, 21.707], [2.291, 5.62, 23.292], [3.504, 9.143, 19.524], [7.267, 7.806, 15.788], [8.771, 9.105, 19.524], [2.29, 9.119, 23.29], [0.961, 0.469, 18.585], [8.833, 0.373, 23.654], [8.832, 7.371, 23.665], [7.54, 9.119, 23.288], [9.92, 7.277, 20.024], [10.208, 0.371, 22.187], [6.392, 3.869, 23.713], [3.542, 5.62, 21.705], [7.542, 2.122, 23.284], [3.582, 7.37, 23.66], [4.957, 0.371, 22.189], [6.394, 0.373, 23.713], [1.142, 3.869, 23.719], [3.472, 5.844, 19.671], [7.54, 5.619, 23.29], [7.977, 9.595, 17.549], [5.975, 3.843, 18.136], [1.144, 0.372, 23.713], [1.142, 7.373, 23.723], [6.392, 7.371, 23.716], [4.784, 2.077, 18.012], [2.021, 5.175, 18.437], [4.654, 7.188, 15.968], [4.954, 3.87, 22.188], [8.794, 9.117, 21.705], [4.48, 3.876, 19.951], [2.265, 0.333, 20.083], [0.82, 2.122, 21.9], [4.954, 7.368, 22.189], [4.721, 5.635, 18.068], [5.975, 7.233, 17.448], [7.506, 7.455, 19.172], [7.374, 3.962, 19.662], [7.674, 5.98, 13.746], [1.046, 3.469, 14.046], [5.13, 4.494, 13.967], [3.11, 5.468, 16.276], [4.76, 9.232, 13.581], [5.997, 1.882, 15.394], [2.986, 0.179, 11.94], [1.008, 4.113, 16.151], [1.002, 10.126, 12.945], [3.541, 9.202, 15.745], [8.79, 9.853, 14.924], [9.892, 5.583, 17.902], [1.968, 7.263, 16.522], [2.59, 9.926, 17.761], [8.202, 1.944, 15.319], [6.62, 7.993, 13.417], [4.092, 1.172, 14.248], [2.228, 7.547, 19.402], [8.729, 5.77, 15.8], [10.49, 9.178, 18.341]]}, "structure_after_r2SCAN": {"cell_angstrom": [10.5, 10.5, 29.0], "elements": "Si Si O O Si O O Si O Si Si Si O O O O Si Si O O O O Si O O O O O Si O Si O O O O O Si O Si O Si O O O O O O O O O Si O Si Si Si Si O Si O O O O O Si Si O O O O O O Si O Hf O Hf O O O O O O O O O Hf O Hf Hf O O O O O O Hf Hf O Hf Hf O O O O O O Hf Hf O Hf Hf Hf O O Hf O Hf O O Hf O Hf O O Hf Hf O Hf O O O O O O Hf O O O O Hf O Hf O O O Y Sc Y O Y O O Sc Y O O O O O Y O O Y O", "tags": "01100001000110100010110101011010010101101011100000010111000111101101010122212111112121121221121211112112222111212221222222221211222111221122111111111111111111111111", "positions_angstrom": [[4.136, 7.156, 6.476], [8.955, 0.911, 14.072], [7.214, 2.196, 10.659], [8.192, 3.64, 8.794], [0.783, 10.255, 6.128], [3.46, 0.611, 9.16], [5.888, 6.121, 8.695], [4.204, 6.253, 11.718], [10.328, 5.417, 8.073], [1.398, 2.364, 6.622], [1.23, 7.497, 6.047], [8.816, 8.828, 15.911], [10.498, 1.296, 13.612], [1.045, 3.868, 6.198], [2.271, 4.566, 9.962], [9.166, 0.664, 8.993], [3.33, 0.616, 7.553], [4.938, 7.411, 9.092], [5.167, 6.385, 12.968], [4.761, 0.127, 7.014], [6.248, 2.744, 13.089], [9.716, 4.54, 13.949], [5.347, 4.935, 7.673], [4.633, 4.756, 11.146], [4.253, 4.158, 8.582], [9.981, 7.697, 16.113], [7.31, 9.97, 7.229], [1.131, 6.659, 10.168], [9.251, 7.874, 11.189], [4.71, 5.647, 6.357], [8.388, 3.265, 10.336], [0.608, 2.029, 8.003], [0.932, 1.259, 5.493], [1.162, 0.923, 10.343], [3.703, 7.352, 8.035], [3.514, 4.277, 14.054], [5.804, 9.42, 7.298], [3.467, 2.487, 10.789], [8.882, 5.254, 12.718], [8.168, 1.87, 6.848], [10.463, 1.547, 9.416], [9.794, 10.191, 6.724], [7.974, 0.737, 12.747], [5.51, 0.576, 11.828], [2.654, 6.247, 12.099], [0.265, 6.257, 5.604], [1.03, 7.616, 7.677], [5.348, 8.243, 6.229], [2.071, 10.156, 7.146], [5.714, 8.797, 8.801], [7.937, 3.423, 7.221], [9.886, 2.663, 10.411], [8.584, 0.428, 7.472], [2.776, 1.055, 10.513], [3.715, 3.927, 10.076], [1.586, 5.466, 11.136], [6.418, 3.913, 7.044], [10.377, 4.962, 6.511], [2.784, 7.264, 5.619], [4.478, 7.393, 10.616], [10.284, 9.016, 11.666], [8.294, 4.4, 11.469], [0.814, 4.413, 12.017], [0.256, 6.779, 8.842], [4.346, 0.072, 12.856], [7.724, 8.153, 11.635], [2.973, 2.084, 6.923], [9.445, 7.509, 9.556], [0.846, 8.879, 5.277], [9.659, 6.536, 12.116], [8.918, 4.305, 6.266], [6.756, 1.579, 12.072], [3.902, 0.321, 23.307], [10.522, 7.318, 21.844], [6.388, 2.069, 21.544], [8.819, 5.643, 19.18], [6.386, 5.568, 21.551], [2.285, 2.352, 18.174], [6.048, -0.126, 15.963], [7.51, 5.416, 17.293], [4.978, 7.322, 19.783], [5.71, 3.995, 15.756], [1.137, 9.067, 21.551], [10.271, 3.82, 19.618], [1.135, 5.569, 21.557], [0.998, 7.208, 17.664], [10.294, 1.934, 17.682], [2.609, 2.069, 22.936], [6.454, 0.241, 17.857], [9.151, 3.817, 23.312], [9.112, 2.074, 21.348], [5.402, 8.885, 17.906], [10.321, 0.405, 19.746], [3.864, 2.076, 21.352], [5.135, 0.311, 19.632], [10.522, 3.819, 21.841], [3.88, 1.912, 19.251], [1.936, 9.408, 14.238], [0.846, 3.723, 17.742], [8.87, 2.06, 19.189], [6.387, 9.068, 21.548], [7.853, 0.229, 19.422], [7.477, 2.113, 17.664], [3.863, 9.067, 21.355], [3.9, 3.818, 23.31], [9.109, 5.568, 21.355], [2.608, 5.567, 22.94], [3.799, 9.119, 19.19], [7.58, 7.755, 15.588], [9.109, 9.061, 19.194], [2.608, 9.067, 22.939], [1.258, 0.443, 18.257], [9.151, 0.321, 23.302], [9.149, 7.318, 23.314], [7.857, 9.067, 22.936], [10.242, 7.202, 19.678], [10.525, 0.319, 21.835], [6.71, 3.817, 23.362], [3.86, 5.568, 21.354], [7.859, 2.069, 22.932], [3.899, 7.318, 23.309], [5.275, 0.319, 21.837], [6.712, 0.32, 23.362], [1.46, 3.817, 23.368], [3.723, 5.824, 19.342], [7.857, 5.567, 22.939], [8.348, 9.597, 17.265], [6.241, 3.789, 17.856], [1.462, 0.32, 23.362], [1.459, 7.32, 23.371], [6.709, 7.319, 23.364], [5.06, 1.976, 17.597], [2.237, 5.171, 18.152], [4.994, 7.148, 15.648], [5.271, 3.818, 21.836], [9.111, 9.065, 21.354], [4.793, 3.798, 19.586], [2.57, 0.297, 19.754], [1.137, 2.07, 21.548], [5.272, 7.316, 21.838], [4.95, 5.597, 17.759], [6.201, 7.177, 17.21], [7.828, 7.435, 18.843], [7.673, 3.919, 19.386], [7.606, 5.766, 13.656], [1.197, 3.399, 13.811], [5.461, 4.488, 13.696], [3.424, 5.344, 15.943], [4.731, 9.096, 13.363], [5.968, 1.825, 15.185], [2.969, 0.134, 11.859], [1.337, 4.073, 15.856], [0.968, 10.057, 12.801], [3.613, 9.053, 15.458], [9.061, 9.82, 14.651], [10.137, 5.502, 17.563], [2.307, 7.201, 16.235], [2.895, 9.923, 17.444], [8.204, 1.882, 15.055], [6.626, 7.935, 13.425], [4.127, 0.994, 14.142], [2.535, 7.526, 19.074], [8.917, 5.752, 15.608], [10.852, 9.12, 18.052]]}, "run_times": ["melt and quench of 2 cells with the learned potential PET-MAD, 64 runs (164 atoms): 2,374 to 6,176 s each on 4 vCPUs (AMD EPYC, Intel Xeon).", "r²SCAN relaxation, 128 runs (164 atoms): 116 to 1,543 s each on 16 vCPUs (AMD EPYC, Intel Xeon).", "HSE06 single point, 4 runs (164 atoms): 417 to 856 s each on 16 vCPUs (AMD EPYC, Intel Xeon)."]}